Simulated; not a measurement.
{"formula": "AgBiF4", "space_group": "P4/mmm", "property": "Seebeck coefficient against doping and temperature", "of": {"carriers": "electrons"}, "method": {"name": "Boltzmann equation at a constant relaxation time, on HSE06's bands with spin–orbit coupling, as our own script fitted them to its levels and r²SCAN's", "program": "The DFT code and BoltzTraP2 26.3.1", "known_error": "In our only tests with gaps over 1 eV in r²SCAN, on three oxides and TiCoSb, whose gaps reach 2.2 eV, it fell short of all 14 measured coefficients, typically by a third."}, "notes": ["BoltzTraP2 interpolated the bands from 88 k-points that symmetry leaves distinct, and misses further points near the edges by about 1 meV.", "Each mass is that of one parabolic band with as many electrons and the same conductivity or Seebeck coefficient.", "The values without an axis are for grains of all orientations side by side.", "While one sign of carrier conducts, the coefficient depends on how the relaxation time changes with energy, and not on its length. The second set of values has scattering in proportion to the density of states, which in doped crystals missed measurements by more, nearly always falling short, and sometimes had the wrong sign.", "The highest power factor is sought among the dopings of 10¹⁷ to 10²¹ per cm³ that give the coefficient the carriers' own sign, and leave the Fermi level within 0.5 eV of the gap.", "Doping only moves the Fermi level in the static crystal's bands, which is crude at 10²¹ per cm³. Phonon drag and polarons are left out, and whether the crystal can be so doped or so heated isn't calculated.", "The remaining notes are on the crystal's structure and ground state.", "r²SCAN puts Cu's and Ag's filled d levels too high, so such a compound's gap is typically 1 to 2 eV too narrow, and can close.", "With spin–orbit coupling a gap in r²SCAN is usually too narrow, so it needn't be nearer the real one than the gap without."], "caution": "Some of these results are doubtful; see the notes after them.", "structure": {"cell": {"a": 3.957, "c": 5.816}, "sites": [["Ag", "1a", 0, 0, 0], ["Bi", "1d", 0.5, 0.5, 0.5], ["F", "4i", 0, 0.5, 0.2734]], "relaxed_in": "r²SCAN", "starting_structure": "a calculated one, made by putting other elements into a structure from the Materials Project or the Crystallography Open Database and relaxing it with the learned potential PET-OMat"}, "values": {"net_doping_per_cm3": [1e+18, 1e+19, 1e+20, 1e+21], "seebeck_coefficient_microvolt_per_K": {"300 K": [-424, -232, -79, null], "600 K": [-515, -319, -140, null], "900 K": [-569, -372, -185, null]}, "seebeck_coefficient_with_scattering_by_density_of_states_microvolt_per_K": {"300 K": [-373, -186, -52, null], "600 K": [-464, -270, -100, null], "900 K": [-516, -320, -137, null]}, "seebeck_coefficient_by_axis_microvolt_per_K": {"a": {"300 K": [-424, -232, -80, null], "600 K": [-515, -319, -141, null], "900 K": [-570, -373, -186, null]}, "c": {"300 K": [-423, -231, -78, null], "600 K": [-513, -317, -138, null], "900 K": [-564, -367, -179, null]}}, "conductivity_over_relaxation_time_1e18_per_ohm_m_s": {"300 K": [0.049, 0.49, 4.7, null], "600 K": [0.047, 0.47, 4.6, null], "900 K": [0.046, 0.46, 4.4, null]}, "conductivity_over_relaxation_time_by_axis_1e18_per_ohm_m_s": {"a": {"300 K": [0.058, 0.58, 5.6, null], "600 K": [0.056, 0.56, 5.4, null], "900 K": [0.054, 0.54, 5.3, null]}, "c": {"300 K": [0.031, 0.31, 3.0, null], "600 K": [0.03, 0.3, 2.9, null], "900 K": [0.029, 0.28, 2.7, null]}}, "fermi_level_above_the_conduction_band_bottom_eV": {"300 K": [-0.06, 0.0, 0.13, null], "600 K": [-0.18, -0.06, 0.11, null], "900 K": [-0.32, -0.14, 0.08, null]}, "conductivity_mass_in_electron_masses": {"300 K": [0.57, 0.58, 0.6, null], "600 K": [0.59, 0.6, 0.62, null], "900 K": [0.62, 0.62, 0.64, null]}, "seebeck_mass_in_electron_masses": {"300 K": [0.58, 0.58, 0.59, null], "600 K": [0.59, 0.59, 0.6, null], "900 K": [0.6, 0.6, 0.6, null]}, "highest_power_factor_over_relaxation_time_1e10_W_per_m_K2_s": {"300 K": 3.3, "600 K": 9.0, "900 K": 16}, "doping_at_that_power_factor_per_cm3": {"300 K": 4e+19, "600 K": 1e+20, "900 K": 2e+20}, "seebeck_coefficient_at_that_power_factor_microvolt_per_K": {"300 K": -128, "600 K": -135, "900 K": -139}, "gap_of_these_bands_eV": 3.27}, "ground_state": {"method": "r²SCAN", "program": "dft", "energy_above_hull_meV_per_atom": 19, "magnetic_order": "none"}, "notes_on_the_results": {"notes": ["The bands are r²SCAN's, corrected by a fit to HSE06's own levels at 63 k-points. Near the edges the fit misses a point that is left out of it by about 2 meV, on average.", "The bands have a gap of 3.27 eV, against a gap of 1.92 eV in r²SCAN with spin–orbit coupling.", "Within 0.3 eV of their bottom, the conduction bands have minima at Z (one valley). Valleys with a barrier of under 15 meV between them count as one.", "A null Seebeck coefficient at one doping is where the Fermi level would lie over 0.5 eV beyond the gap, which wasn't calculated."]}, "run_times": {"this_property": ["r²SCAN+SOC single point with band energies, 4 runs (6 atoms, 96 k-points): from 8 s (bands at 15 k-points) to 17 s (bands at 55 k-points) on 4 vCPUs (AMD EPYC), summing to 48 s.", "Gaussian-process model of a hybrid's correction to the bands, 3 runs: 1 to 2 s each on 4 vCPUs (AMD EPYC), summing to 4 s.", "HSE06+SOC single point with band energies, 2 runs (6 atoms, 64 k-points, light settings): 31 s (bands at 20 k-points) and 32 s (bands at 28 k-points) on 16 vCPUs (AMD EPYC).", "BoltzTraP2, band interpolation and Boltzmann transport (6 atoms, 6 bands, 88 irreducible k-points): 7 s on 4 vCPUs (AMD EPYC).", "BoltzTraP2, band interpolation and search for valleys (6 atoms, 6 bands, 88 irreducible k-points): 3 s on 4 vCPUs (AMD EPYC).", "Together these used 21 vCPU-minutes."]}}